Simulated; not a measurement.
{"formula": "MnAl5", "space_group": "Pmma", "property": "plasma frequency and Fermi velocity", "method": {"name": "r²SCAN", "program": "The DFT code and BoltzTraP2 26.3.1", "known_error": "In our tests on 28 metals, its plasma frequencies missed the measured ones by 13% in the median and were mostly too high, most of all in the magnets Fe and FeSn, at 1.7 and 2.6 times the measured."}, "notes": ["BoltzTraP2 interpolated the bands from 3212 irreducible k-points. The sums over the Fermi surface are at 300 K, without spin–orbit coupling. The plasma frequency is Drude's, unscreened. All electrons are taken to have one mean free path λ, which isn't calculated. Correlations that make electrons heavier are left out.", "These are the figures of the magnetic order that is given, and can change much with that order.", "The remaining notes are on the crystal's structure and ground state.", "r²SCAN can give a metal moments that are too large, or that the real one lacks, and can choose the wrong order."], "caution": "The crystal's structure or ground state is in some doubt; see the notes after the results.", "values": {"plasma_frequency_eV": 3.94, "rms_fermi_velocity_1e5_m_per_s": 4.95, "resistivity_times_mean_free_path_1e-16_ohm_m2": 17.7, "lowest_plasma_frequency_eV": 2.51, "highest_plasma_frequency_eV": 5.64, "resistivity_times_mean_free_path_along_best_axis_1e-16_ohm_m2": 9.56, "resistivity_times_mean_free_path_along_worst_axis_1e-16_ohm_m2": 34.2}, "structure": {"cell": {"a": 8.575, "b": 2.938, "c": 7.29}, "sites": [["Mn", "2e", 0.25, 0, 0.1801], ["Al", "2a", 0, 0, 0], ["Al", "2e", 0.25, 0, 0.5402], ["Al", "2f", 0.25, 0.5, 0.8737], ["Al", "4j", 0.0311, 0.5, 0.3221]], "relaxed_in": "r²SCAN", "starting_structure": "a calculated one from the Alexandria database"}, "ground_state": {"method": "r²SCAN", "program": "dft", "energy_above_hull_meV_per_atom": 86, "magnetic_order": "antiferromagnetic"}, "notes_on_the_results": {"notes": ["The plasma frequency is 5.64 eV along b, 2.89 along c and 2.51 along a, with a root mean square of 3.94. On their own k-mesh, these sums have 0.37 states per eV and atom at the Fermi level.", "The resistivity times λ is 9.56 × 10⁻¹⁶ Ω m² along b, 28.1 along c and 34.2 along a, with a harmonic mean of 17.7.", "The remaining notes are on the crystal's structure and ground state.", "In its magnetic order, a distortion shifts atoms by up to 0.01 Å, which is averaged out in the structure that is given."]}, "run_times": {"this_property": ["r²SCAN single point with band energies, 17 runs (24 atoms, 288 k-points, spin-polarised): from 49 s (bands at 156 k-points) to 2.1 min (bands at 320 k-points) on 16 vCPUs, summing to 23 min.", "BoltzTraP2, band interpolation and Boltzmann transport, 4 runs (24 atoms, 30 bands): from 6 s (407 irreducible k-points) to 12 s (1,128 irreducible k-points) on 4 vCPUs (AMD EPYC), summing to 32 s.", "BoltzTraP2, band interpolation and Boltzmann transport (24 atoms, 30 bands, 3,212 irreducible k-points): 36 s on 32 vCPUs (Intel Xeon).", "Together these used 6.5 vCPU-hours."]}}